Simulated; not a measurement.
{"formula": "Ti2SnC", "space_group": "P6_3/mmc", "property": "relaxed structure and ground state", "method": {"name": "vdW-DF3-opt2", "program": "VASP 6.6.1", "in_general": "The crystal is relaxed with density functional theory in VASP, a plane-wave PAW code, using vdW-DF3-opt2, a nonlocal van der Waals functional, with spin. DFT starts from a learned potential's guess (PET-MAD or PET-OMat) where that lies near the starting structure, and from the starting structure too where the guess goes far. A few collinear magnetic orders are tried wherever a moment survives, and the relaxation keeps the starting symmetry unless such an order lowers it. All this is at 0 K, for perfectly ordered crystals, without zero-point energy, spin–orbit coupling or a Hubbard U. VASP gives the energies, forces and stresses, and our own optimiser moves the atoms and the cell, with the stress corrected for the finite cutoff."}, "structure": {"cell": {"a": 3.158, "c": 13.666}, "sites": [["Ti", "4f", "1/3", "2/3", 0.5811], ["Sn", "2c", "1/3", "2/3", 0.25], ["C", "2a", 0, 0, 0]], "relaxed_in": "vdW-DF3-opt2", "starting_structure": "a calculated one from the Materials Project", "before_relaxation": {"space_group": "P6_3/mmc", "cell": {"a": 3.17, "c": 13.695}, "sites": [["Ti", "4f", "1/3", "2/3", 0.5813], ["Sn", "2c", "1/3", "2/3", 0.25], ["C", "2a", 0, 0, 0]]}}, "values": {"volume_Å3_per_atom": 14.75, "density_g_per_cm3": 6.37, "formation_energy_eV_per_atom": -0.79, "band_gap_eV": 0.0, "magnetic_order": "none"}, "notes_on_the_results": {"notes": ["Relaxed Ti₂SnC: space group P6_3/mmc, 8 atoms in the primitive cell, 14.75 Å³ per atom, 6.37 g/cm³", "Neighbours: Ti has 3 C at 2.13 Å, 9 Ti (3 at 2.87 and 6 at 3.16 Å) and 3 Sn at 2.94 Å. Sn has 6 Ti at 2.94 Å and 6 Sn at 3.16 Å [anticuboctahedron]. C has 6 Ti at 2.13 Å [CTi₆ octahedron, angles 85 to 95°].", "Formation energy: −0.790 eV per atom, from ω-Ti (space group P6/mmm; vdW-DF3-opt2 puts this form 12 meV per atom lower than hcp Ti), white Sn (space group I4_1/amd; vdW-DF3-opt2 puts this form 13 meV per atom lower than grey Sn) and graphite (space group P6_3/mmc).", "Magnetism: no moments. No lower state came from starting with parallel spins.", "Band gap (vdW-DF3-opt2): none, so it is a metal. The density of states at the Fermi level, averaged over about 0.1 eV, is 0.44 per eV per atom."]}, "run_times": {"this_calculation": ["VASP, vdW-DF3-opt2 single point, 4 runs (8 atoms): from 61 s (300 k-points, light settings) to 2.0 min (300 k-points, spin-polarised, light settings) on 16 vCPUs, summing to 6.2 min.", "The learned potential PET-OMat, finite-difference Hessian to precondition DFT's relaxation, 2 runs (8 atoms): 10 to 13 s each on 4 vCPUs (AMD EPYC).", "VASP, vdW-DF3-opt2 relaxation, 2 runs (8 atoms): 3.9 min (300 k-points, 4 steps) and 4.5 min (507 k-points, 3 steps) on 16 vCPUs (AMD EPYC).", "VASP, vdW-DF3-opt2 single point with band energies (8 atoms, 441 k-points, bands at 114 k-points): 3.4 min on 16 vCPUs (AMD EPYC).", "Together these used 4.8 vCPU-hours."]}}